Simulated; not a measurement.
{"material": "amorphous SiO₂/largely crystalline HfO₂ with an oxide layer of 50% Al and 50% Sc", "family": "dipole layers between amorphous silica and largely crystalline hafnia", "design": {"dopant": "Sc", "codopant": "Al", "share": 50}, "added_cations_1e14_per_cm2": {"Al": 3.63, "Sc": 3.63}, "method": "Learned potentials made this structure. NEP89 quenched the two films, and PET-MAD relaxed them, and then, with every mass set to 25 u, melted the middle of the stack at 5000 K, held it at 3200 K for 4.5 ps, cooled it to 1400 K in 9 ps and then to 100 K, and relaxed it. r²SCAN at 500 eV (PAW, Γ point, dipole correction) then relaxed it for up to 12 steps, towards 0.12 eV/Å. Atoms tagged 0 stayed where the potentials put them, and those tagged 2 moved as one body. The undoped stacks' and crystalline oxides' values were calculated beforehand in the DFT code, with the same PAW files. A threshold shift is the vacuum step of a blank, which is the same stack with a layer of HfO₂, less this stack's.", "check_against_measurements": "This method missed its check: for six elements, differences between mean shifts were 0.32 V off, where 0.25 was allowed and predicting no change gives 0.44. That supports a large change's direction, and not its size. The other quantities are unchecked. Measured with Al alone, in other stacks: +40 mV for each 10¹⁴/cm² (Suarez-Segovia et al., IEEE Electron Device Letters), and +0.12 V for 0.56 nm of its oxide (Zheng et al., IEEE Transactions on Electron Devices, 2022). Measured with Sc alone, in other stacks: −0.05 V for a whole film of its oxide, with fixed charge taken out (Adachi et al., ECS Transactions 11(4), 157, 2007).", "limits": "There is no silicon channel, gate metal or fixed charge, and the layer was put at the interface by hand. The potentials have no explicit long-range electrostatics. PET-MAD's energies favour large dipoles more than r²SCAN's do, so it probably exaggerates differences between layers. The slab's free faces can set its gap. The melt's height is fixed by an assumed volume for each oxide, which the added thickness mostly repeats.", "note": "This is one small glass. Its step scatters from glass to glass by 0.6 to 1.2 V, depending on the layer, so only the mean of many is a prediction. A state's shares are as the DFT code divides it among the atoms, and another division would give other shares.", "zero_of_the_shifts": "The blank only adds HfO₂ to HfO₂, which should shift nothing, yet its vacuum step lies 0.26 ± 0.05 V from that of the stack with no layer, for an unknown cause. So the zero of these shifts is unsure by about that much, and those from the blank were mostly more negative than the measured ones. This layer's mean shift is negative from the blank and positive from the stack with no layer, so the calculation doesn't show which way it moves a threshold.", "threshold_shift_of_all_cells_V": {"mean": -0.108, "standard_error": 0.071, "cells": 127, "mean_from_the_stack_with_no_layer": 0.156}, "r2SCAN": {"vacuum_step_hafnia_less_silica_eV": -0.021, "slab_gap_eV": 3.951, "highest_filled_state_shares": {"O": 0.95, "Si": 0.0, "Hf": 0.04, "Al": 0.01, "Sc": 0.01}, "lowest_empty_state_shares": {"O": 0.29, "Si": 0.0, "Hf": 0.26, "Al": 0.01, "Sc": 0.43}, "threshold_shift_V": -1.606, "largest_force_left_eV_per_angstrom": 0.082, "dopants": {"Al": {"effective_coordination_number": 4.53, "oxygen_bond_angstrom": 1.818, "share_of_its_oxygens_on_Si": 0.53, "share_of_its_oxygens_on_Hf": 0.47}, "Sc": {"effective_coordination_number": 4.38, "oxygen_bond_angstrom": 2.049, "share_of_its_oxygens_on_Si": 0.41, "share_of_its_oxygens_on_Hf": 0.53}}, "Si_O_Si_bridges": 41, "oxygens_on_one_Si": 13, "O_O_bonds": 0}, "structure_from_the_learned_potentials": {"cell_angstrom": [10.5, 10.5, 29.0], "elements": "O O O Si O Si Si Si O O O O O O Si O Si Si O O O O O O Si O Si O O Si Si Si O Si O O O Si Si O O O O O O O O Si O O O Si O Si O O O O O O Si O Si O Si O Si O Si O Si O O O O O O O Hf O O O O O O Hf Hf Hf O Hf O Hf O O Hf O O O O O O O O O O Hf O O Hf O O O O Hf O Hf Hf O O O O Hf O Hf O O Hf O O O Hf Hf O O Hf Hf Hf Hf O Hf Hf O O Hf Al O Sc O O O O Sc Sc O O O Al O Al O O O Al Sc", "tags": "10100011111111100111100011000101010111110011101110101110000000100111000011211211212212221111122212121121122211221111222221211221111121222221222111111111111111111111", "positions_angstrom": [[5.722, 7.417, 11.682], [4.009, 0.845, 5.947], [8.084, 3.876, 16.036], [4.506, 9.771, 6.062], [3.148, 3.468, 6.414], [2.521, 4.906, 7.011], [3.344, 4.778, 9.959], [9.236, 2.946, 9.435], [4.969, 10.421, 12.305], [9.216, 8.508, 10.49], [8.585, 3.577, 13.388], [9.444, 9.641, 13.9], [1.088, 2.577, 12.568], [7.775, 7.674, 13.013], [4.965, 5.695, 15.13], [4.399, 2.02, 8.307], [7.486, 9.611, 6.254], [4.564, 2.036, 9.916], [3.316, 5.545, 15.006], [3.461, 0.937, 10.455], [8.664, 7.676, 15.409], [7.993, 0.663, 6.112], [10.472, 0.589, 6.497], [8.596, 8.468, 5.839], [6.284, 0.162, 11.301], [3.824, 6.146, 10.614], [9.773, 7.464, 6.395], [3.448, 8.718, 5.351], [9.188, 4.302, 8.524], [3.562, 10.15, 11.432], [3.411, 1.947, 7.01], [6.706, 6.542, 12.602], [0.634, 7.739, 5.506], [8.481, 2.835, 14.82], [2.069, 1.305, 7.668], [2.421, 10.2, 12.573], [8.824, 9.973, 19.044], [7.968, 9.198, 13.51], [0.779, 3.521, 11.315], [8.24, 3.149, 10.702], [2.666, 6.396, 6.303], [0.243, 10.16, 8.892], [7.437, 10.374, 12.39], [4.356, 3.571, 10.337], [10.134, 4.647, 11.669], [9.349, 5.873, 6.322], [6.135, 9.715, 10.024], [2.599, 9.443, 14.049], [1.962, 4.387, 10.643], [8.902, 1.745, 8.39], [5.988, 1.62, 10.63], [9.834, 4.478, 7.036], [3.731, 8.753, 10.606], [8.591, 4.21, 11.906], [0.196, 2.639, 10.053], [1.863, 9.152, 7.191], [10.144, 7.732, 7.972], [6.03, 9.548, 5.481], [9.42, 3.087, 6.231], [0.948, 4.583, 7.185], [9.185, 1.55, 6.79], [3.348, 5.159, 8.368], [4.733, 7.431, 10.438], [7.209, 9.273, 7.816], [2.166, 7.961, 6.077], [5.139, 1.435, 16.101], [9.954, 8.779, 9.199], [7.518, 5.397, 11.809], [1.078, 0.036, 7.552], [4.611, 9.432, 7.66], [5.838, 8.989, 8.614], [5.655, 7.423, 9.003], [3.048, 7.673, 19.333], [8.268, 4.508, 19.351], [1.665, 4.329, 23.597], [0.56, 0.788, 19.966], [6.451, 8.869, 17.576], [4.104, 0.82, 23.647], [10.203, 0.639, 18.123], [0.584, 7.92, 19.89], [1.7, 2.582, 21.64], [6.096, 2.986, 17.939], [1.664, 0.829, 23.593], [6.917, 7.824, 23.598], [0.797, 2.523, 17.956], [5.542, 4.323, 22.124], [0.294, 4.326, 22.121], [8.21, 6.072, 23.221], [0.533, 4.252, 19.901], [7.176, 2.673, 19.548], [1.672, 0.029, 17.821], [1.792, 6.037, 19.391], [5.348, 6.054, 18.262], [4.107, 4.322, 23.648], [5.541, 0.821, 22.124], [9.355, 0.825, 23.649], [3.121, 4.268, 19.914], [1.702, 9.574, 21.639], [0.584, 7.122, 15.324], [9.358, 4.324, 23.647], [7.038, 2.034, 14.761], [8.045, 6.697, 17.557], [9.673, 2.577, 21.831], [5.818, 4.282, 20.039], [3.009, 7.896, 16.572], [8.208, 9.572, 23.223], [9.678, 9.577, 21.834], [4.425, 2.572, 21.834], [6.922, 9.492, 19.51], [3.327, 2.589, 17.766], [6.952, 6.075, 21.638], [9.676, 6.074, 21.828], [5.836, 5.759, 13.741], [4.475, 4.265, 18.398], [5.691, 7.903, 19.985], [9.899, 3.978, 18.212], [8.207, 2.574, 23.224], [4.427, 9.571, 21.831], [6.953, 9.568, 21.64], [6.916, 4.326, 23.594], [1.666, 7.823, 23.591], [3.336, 0.746, 16.717], [1.703, 6.071, 21.635], [9.575, 7.958, 18.538], [10.016, 9.317, 16.988], [4.427, 6.072, 21.831], [0.291, 0.828, 22.124], [6.262, 0.854, 19.913], [4.05, 9.886, 18.183], [0.005, 6.12, 18.115], [2.403, 9.73, 19.556], [2.089, 2.487, 19.607], [9.358, 7.822, 23.644], [3.196, 0.937, 20.1], [0.294, 7.823, 22.119], [5.545, 7.821, 22.124], [2.958, 6.071, 23.22], [2.957, 2.574, 23.222], [4.107, 7.821, 23.648], [6.995, 6.141, 19.459], [2.958, 9.57, 23.222], [6.95, 2.572, 21.641], [6.914, 0.823, 23.594], [4.477, 7.916, 17.812], [10.234, 8.758, 15.263], [2.815, 7.906, 13.8], [0.788, 1.33, 14.081], [2.167, 1.947, 15.415], [8.196, 7.724, 19.92], [2.673, 5.226, 17.692], [3.801, 10.191, 14.885], [5.691, 0.428, 14.477], [2.084, 3.775, 16.329], [1.237, 9.854, 14.833], [0.207, 4.366, 16.27], [5.545, 7.041, 15.896], [7.108, 7.918, 16.219], [6.868, 9.372, 14.769], [2.35, 7.017, 15.242], [9.714, 1.856, 15.117], [8.806, 2.164, 18.413], [5.213, 4.318, 15.972], [6.262, 2.915, 16.186], [9.515, 5.993, 16.05]]}, "structure_after_r2SCAN": {"cell_angstrom": [10.5, 10.5, 29.0], "elements": "O O O Si O Si Si Si O O O O O O Si O Si Si O O O O O O Si O Si O O Si Si Si O Si O O O Si Si O O O O O O O O Si O O O Si O Si O O O O O O Si O Si O Si O Si O Si O Si O O O O O O O Hf O O O O O O Hf Hf Hf O Hf O Hf O O Hf O O O O O O O O O O Hf O O Hf O O O O Hf O Hf Hf O O O O Hf O Hf O O Hf O O O Hf Hf O O Hf Hf Hf Hf O Hf Hf O O Hf Al O Sc O O O O Sc Sc O O O Al O Al O O O Al Sc", "tags": "10100011111111100111100011000101010111110011101110101110000000100111000011211211212212221111122212121121122211221111222221211221111121222221222111111111111111111111", "positions_angstrom": [[5.721, 7.495, 11.674], [4.009, 0.845, 5.947], [8.089, 3.885, 15.961], [4.506, 9.771, 6.062], [3.148, 3.468, 6.414], [2.521, 4.906, 7.011], [3.397, 4.813, 9.955], [9.248, 2.945, 9.43], [5.037, 10.47, 12.249], [9.121, 8.549, 10.439], [8.661, 3.862, 13.344], [9.585, 9.734, 13.746], [1.081, 2.66, 12.518], [7.856, 7.766, 12.888], [5.093, 5.788, 15.008], [4.399, 2.02, 8.307], [7.486, 9.611, 6.254], [4.618, 2.096, 9.901], [3.461, 5.675, 14.83], [3.504, 1.031, 10.459], [8.782, 7.8, 15.243], [7.993, 0.663, 6.112], [10.472, 0.589, 6.497], [8.596, 8.468, 5.839], [6.348, 0.208, 11.247], [3.809, 6.203, 10.61], [9.773, 7.464, 6.395], [3.448, 8.718, 5.351], [9.188, 4.302, 8.524], [3.612, 10.228, 11.407], [3.411, 1.947, 7.01], [6.795, 6.628, 12.498], [0.634, 7.739, 5.506], [8.519, 2.957, 14.68], [2.069, 1.305, 7.668], [2.471, 10.333, 12.536], [8.933, 10.107, 18.915], [8.09, 9.274, 13.42], [0.8, 3.561, 11.241], [8.278, 3.165, 10.712], [2.666, 6.396, 6.303], [0.243, 10.16, 8.892], [7.528, 10.439, 12.295], [4.461, 3.644, 10.303], [10.175, 4.73, 11.494], [9.349, 5.873, 6.322], [6.147, 9.743, 9.994], [2.698, 9.551, 13.996], [2.025, 4.371, 10.601], [8.902, 1.745, 8.39], [6.052, 1.657, 10.563], [9.834, 4.478, 7.036], [3.744, 8.824, 10.576], [8.635, 4.338, 11.809], [0.228, 2.649, 9.997], [1.863, 9.152, 7.191], [10.144, 7.732, 7.972], [6.03, 9.548, 5.481], [9.42, 3.087, 6.231], [0.948, 4.583, 7.185], [9.185, 1.55, 6.79], [3.348, 5.159, 8.368], [4.728, 7.482, 10.44], [7.209, 9.273, 7.816], [2.166, 7.961, 6.077], [5.277, 1.518, 16.006], [9.923, 8.793, 9.184], [7.579, 5.53, 11.606], [1.078, 0.036, 7.552], [4.611, 9.432, 7.66], [5.838, 8.989, 8.614], [5.655, 7.423, 9.003], [3.171, 7.784, 19.175], [8.372, 4.653, 19.227], [1.794, 4.478, 23.457], [0.67, 0.941, 19.83], [6.572, 8.991, 17.435], [4.233, 0.969, 23.506], [10.308, 0.772, 18.006], [0.724, 8.088, 19.744], [1.829, 2.731, 21.5], [6.182, 3.083, 17.817], [1.793, 0.978, 23.453], [7.046, 7.972, 23.457], [0.909, 2.674, 17.811], [5.67, 4.472, 21.983], [0.422, 4.475, 21.981], [8.339, 6.221, 23.081], [0.65, 4.389, 19.77], [7.273, 2.81, 19.416], [1.775, 0.152, 17.702], [1.921, 6.158, 19.24], [5.456, 6.189, 18.118], [4.236, 4.471, 23.507], [5.67, 0.97, 21.984], [9.483, 0.974, 23.509], [3.237, 4.414, 19.756], [1.831, 9.723, 21.499], [0.718, 7.234, 15.19], [9.486, 4.473, 23.507], [7.072, 2.174, 14.524], [8.168, 6.835, 17.413], [9.802, 2.726, 21.691], [5.929, 4.426, 19.892], [3.142, 8.023, 16.412], [8.337, 9.721, 23.082], [9.807, 9.726, 21.693], [4.554, 2.721, 21.694], [7.032, 9.637, 19.37], [3.43, 2.7, 17.628], [7.08, 6.223, 21.498], [9.805, 6.223, 21.688], [6.0, 5.778, 13.637], [4.594, 4.393, 18.235], [5.807, 8.047, 19.839], [9.989, 4.112, 18.118], [8.336, 2.723, 23.084], [4.555, 9.72, 21.691], [7.082, 9.717, 21.5], [7.045, 4.475, 23.454], [1.795, 7.972, 23.451], [3.447, 0.86, 16.627], [1.831, 6.22, 21.495], [9.693, 8.103, 18.432], [10.106, 9.434, 16.855], [4.556, 6.221, 21.691], [0.419, 0.976, 21.984], [6.373, 0.993, 19.783], [4.168, 10.005, 18.057], [0.125, 6.261, 17.983], [2.513, 9.843, 19.434], [2.211, 2.617, 19.476], [9.487, 7.971, 23.504], [3.302, 1.064, 19.954], [0.422, 7.972, 21.979], [5.674, 7.97, 21.984], [3.086, 6.22, 23.079], [3.085, 2.722, 23.082], [4.235, 7.97, 23.508], [7.101, 6.279, 19.323], [3.087, 9.719, 23.081], [7.079, 2.721, 21.501], [7.042, 0.972, 23.454], [4.601, 8.043, 17.669], [10.346, 8.861, 15.144], [2.924, 8.032, 13.666], [0.841, 1.373, 13.995], [2.234, 2.026, 15.302], [8.31, 7.862, 19.791], [2.751, 5.335, 17.523], [3.905, 10.309, 14.795], [5.799, 0.526, 14.385], [2.104, 3.82, 16.248], [1.341, 9.937, 14.788], [0.238, 4.47, 16.141], [5.685, 7.14, 15.746], [7.244, 8.022, 16.1], [7.004, 9.482, 14.674], [2.486, 7.114, 15.104], [9.74, 1.958, 14.95], [8.926, 2.298, 18.323], [5.294, 4.421, 15.879], [6.363, 3.018, 16.059], [9.68, 6.147, 15.952]]}, "run_times": ["melt and quench of 2 cells with the learned potential PET-MAD, 64 runs (164 atoms): 2,060 to 5,225 s each on 4 vCPUs (AMD EPYC, Intel Xeon).", "r²SCAN relaxation, 128 runs (164 atoms): 98 to 963 s each on 16 vCPUs (AMD EPYC, Intel Xeon).", "HSE06 single point, 4 runs (164 atoms): 377 to 1,376 s each on 16 vCPUs (AMD EPYC, Intel Xeon)."]}